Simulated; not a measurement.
{"formula": "RaPb3Cl8", "space_group": "Pm-3m", "property": "effective masses", "method": {"name": "r²SCAN+rVV10 without spin–orbit coupling or phonons, as the bare bands' conductivity masses, averaged over each edge's carriers at 300 K", "program": "The DFT code and BoltzTraP2 26.3.1", "known_error": "Without spin–orbit coupling, masses in compounds of Tl, Pb, Bi, Po or At can be far off, and in our tests on two lead chalcogenides were about four times the measured ones or more."}, "notes": ["The distance to the next band is the least at one k-point, among the states within 0.1 eV of the edge.", "Spin–orbit coupling on its heavy atoms can change the masses markedly.", "The remaining notes are on the crystal's structure and ground state.", "Nearly all the compounds of Ra from which the hull is built are copies of like elements' compounds, so a missing competing phase is likelier than usual.", "Without spin–orbit coupling, the gap in r²SCAN+rVV10 of a halide of Tl or Pb is typically about 10% too narrow.", "With spin–orbit coupling a gap in r²SCAN+rVV10 is usually too narrow, so it needn't be nearer the real one than the gap without."], "caution": "Some of these results are doubtful; see the notes after them.", "values": {"electron_mass_mₑ": 0.47, "electron_density_of_states_mass_mₑ": 1.1, "effective_density_of_conduction_states_at_300_K_per_cm3": 2.8e+19, "conduction_bottom_at": "X", "distance_to_the_next_conduction_band_eV": 0.84, "hole_mass_mₑ": 1.5, "hole_density_of_states_mass_mₑ": 3.2, "effective_density_of_valence_states_at_300_K_per_cm3": 1.4e+20, "valence_top_at": "R", "distance_to_the_next_valence_band_eV": 0.0}, "structure": {"cell": {"a": 7.089}, "sites": [["Ra", "1a", 0, 0, 0], ["Pb", "3c", 0, 0.5, 0.5], ["Cl", "8g", 0.2582, 0.2582, 0.2582]], "relaxed_in": "r²SCAN+rVV10", "starting_structure": "a guess, made by putting other elements into another crystal's structure, with its cell estimated from like compounds, by learned potentials and a fit to DFT's volumes"}, "ground_state": {"method": "r²SCAN+rVV10", "program": "dft", "energy_above_hull_meV_per_atom": 44, "magnetic_order": "none"}, "notes_on_the_results": {"notes": ["Three bands meet at the valence top, to within 5 meV.", "With spin–orbit coupling the conduction bottom is at Γ, so the electrons' masses may differ from these."]}, "run_times": {"this_property": ["r²SCAN+rVV10 single point with band energies (12 atoms, 32 k-points, bands at 14 k-points): 16 s on 4 vCPUs (Intel Xeon).", "r²SCAN+rVV10 single point with band energies, 5 runs (12 atoms, 32 k-points): from 9 s (bands at 137 k-points) to 19 s (bands at 81 k-points) on 16 vCPUs, summing to 72 s.", "BoltzTraP2, band interpolation and Boltzmann transport (12 atoms, 10 bands, 237 irreducible k-points): 6 s on 4 vCPUs (AMD EPYC).", "Together these used 21 vCPU-minutes."]}}